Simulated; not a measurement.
{"formula": "Sc8CoCu2", "space_group": "C2/m", "property": "surface energy and work function", "of": {"face": "(0 1 0)", "termination": "Sc8CoCu2, with Sc8CoCu2 at 2.37 Å beneath it as cut"}, "method": {"name": "r²SCAN on a slab", "program": "dft", "known_error": "In our r²SCAN tests on four faces of Fe and Ni, work functions were 0.25 to 1.0 eV too low, and Fe's mean surface energy matched measurement; other magnets' are untested."}, "notes": ["The slab was started in the crystal's magnetic order, and no other was tried at the face.", "The surface stress is rough: in our test on one face of a metal, it went from 0.8 to 1.9 N/m with the mesh and the thickness.", "The moments are sizes, for each element's outermost atoms, however deep those lie. Each is within a sphere whose radius is about 0.4 of its atom's shortest bond, so a change in that bond at the face changes the value by that alone.", "The cut breaks 25.9 Sc–Sc (3.09 to 3.57 Å), 12.9 Sc–Cu (2.94 to 3.07 Å) and 4.3 Sc–Co (2.81 Å) bonds per nm², for the two new faces together.", "The slab is bare and stoichiometric. A learned potential (PET-OMat) chose its cut and starting positions, from which r²SCAN relaxed it. A reconstruction may have been missed, and no other thickness was tried.", "The remaining notes are on the crystal's structure and ground state.", "r²SCAN puts the magnetic metals Cr, Fe and Co too low in energy beside many of their compounds, so one that has been made can seem unstable, most of all where that element is among its competing phases.", "r²SCAN can give a metal moments that are too large, or that the real one lacks, and can choose the wrong order."], "structure": {"cell": {"a": 15.764, "b": 4.738, "c": 6.216, "beta": 108.69}, "sites": [["Sc", "4i", 0.0935, 0, 0.442], ["Sc", "4i", 0.1663, 0, 0.9716], ["Sc", "4i", 0.3041, 0, 0.6929], ["Sc", "4i", 0.47, 0, 0.2084], ["Co", "2a", 0, 0, 0], ["Cu", "4i", 0.3173, 0, 0.2922]], "relaxed_in": "r²SCAN", "starting_structure": "a calculated one from the Alexandria database", "slab": {"atoms": 55, "thickness_A": 11.8, "surface_cell": {"a": 6.22, "b": 14.98, "gamma": 85.5}}}, "values": {"surface_energy_J_per_m2": 1.34, "work_function_eV": 3.48, "tensile_surface_stress_averaged_over_directions_N_per_m": 1.2, "outer_atoms_move_out_from_slab_middle_A": {"Sc": {"least": -0.12, "greatest": 0.25}, "Co": -0.47, "Cu": -0.29}, "moment_within_spheres_of_topmost_atoms_μB": {"Co": 0.05}, "their_moment_within_spheres_in_the_crystal_μB": {"Co": 1.14}}, "ground_state": {"method": "r²SCAN", "program": "dft", "energy_above_hull_meV_per_atom": 2, "magnetic_order": "ferromagnetic"}, "run_times": {"this_property": ["The learned potential PET-OMat, first guess at the structure, which DFT may not use (11 atoms): 8 s on 4 vCPUs (Intel Xeon).", "The learned potential PET-OMat, screening and relaxations of candidate slabs, 4 runs (at most 96 atoms): from 24 s (1 face) to 6.7 min (15 faces) on 16 vCPUs, summing to 8.7 min.", "r²SCAN relaxation in a fixed cell, 5 runs (spin-polarised, cell with vacuum, 5 steps): from 2.9 min (55 atoms, 18 k-points) to 5.2 min (22 atoms, 64 k-points) on 16 vCPUs, summing to 18 min.", "r²SCAN single point (55 atoms, 36 k-points, spin-polarised, cell with vacuum): 14 s on one H100 GPU.", "r²SCAN single point, 5 runs (spin-polarised): from 2.6 min (22 atoms, 84 k-points, cell with vacuum) to 6.2 min (11 atoms, 1,008 k-points) on 16 vCPUs, summing to 19 min.", "Together these used 12 vCPU-hours and 14 s of an H100.", "These runs were for 3 cuts of its faces together."]}}